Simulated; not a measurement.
{"formula": "CaLa3In4", "space_group": "P4/mmm", "property": "plasma frequency and Fermi velocity", "method": {"name": "r²SCAN", "program": "The DFT code and BoltzTraP2 26.3.1", "known_error": "In our tests on 28 metals, its plasma frequencies missed the measured ones by 13% in the median and were mostly too high, most of all in the magnets Fe and FeSn, at 1.7 and 2.6 times the measured."}, "notes": ["BoltzTraP2 interpolated the bands from 98 irreducible k-points. The sums over the Fermi surface are at 300 K, without spin–orbit coupling. The plasma frequency is Drude's, unscreened. All electrons are taken to have one mean free path λ, which isn't calculated. Correlations that make electrons heavier are left out.", "These are the figures of the magnetic order that is given, and can change much with that order."], "caution": "The crystal's structure or ground state is in some doubt; see the notes after the results.", "values": {"plasma_frequency_eV": 3.21, "rms_fermi_velocity_1e5_m_per_s": 4.27, "resistivity_times_mean_free_path_1e-16_ohm_m2": 25.7, "lowest_plasma_frequency_eV": 2.94, "highest_plasma_frequency_eV": 3.33, "resistivity_times_mean_free_path_along_best_axis_1e-16_ohm_m2": 23.9, "resistivity_times_mean_free_path_along_worst_axis_1e-16_ohm_m2": 30.3, "spin_polarisation_of_current_percent": -3}, "structure": {"cell": {"a": 3.831, "c": 16.469}, "sites": [["Ca", "1a", 0, 0, 0], ["La", "1b", 0, 0, 0.5], ["La", "2g", 0, 0, 0.2426], ["In", "2h", 0.5, 0.5, 0.1128], ["In", "2h", 0.5, 0.5, 0.3705]], "relaxed_in": "r²SCAN", "starting_structure": "a calculated one from the Alexandria database"}, "ground_state": {"method": "r²SCAN", "program": "dft", "energy_above_hull_meV_per_atom": 21, "magnetic_order": "ferromagnetic", "kind_of_order_is_decided_in_this_method": false}, "notes_on_the_results": {"notes": ["The plasma frequency is 3.33 eV in the ab plane and 2.94 along c, with a root mean square of 3.21.", "The resistivity times λ is 23.9 × 10⁻¹⁶ Ω m² in the ab plane and 30.3 along c, with a harmonic mean of 25.7.", "The mean plasma frequency is 2.23 eV for the majority spin and 2.30 eV for the minority spin, which add in squares. In these sums the two spins have 0.31 and 0.34 states per eV and atom, with root-mean-square velocities of 4.32 and 4.22 × 10⁵ m/s. With one relaxation time, the current's spin polarisation is 3%, in favour of the minority spin.", "The remaining notes are on the crystal's structure and ground state.", "The magnetic order is undecided, since the lowest states are too close to rank with confidence. DFT often gives a metal weak moments that the real one lacks, so this one's may not be real."]}, "run_times": {"this_property": ["r²SCAN single point with band energies, 5 runs (8 atoms, 507 k-points, spin-polarised): from 25 s (bands at 44 k-points) to 41 s (bands at 320 k-points) on 16 vCPUs (AMD EPYC), summing to 2.9 min.", "BoltzTraP2, band interpolation and Boltzmann transport, 2 runs (8 atoms): 9 s (17 bands, 98 irreducible k-points) and 10 s (18 bands, 44 irreducible k-points) on 4 vCPUs (Intel Xeon).", "Together these used 47 vCPU-minutes."]}}